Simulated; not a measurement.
{"series": "Crystals of Lu with 1 ligand bound by 1 N, 2 ligands bound by 5 C", "what_changes": "the ligands, or the crystal's form", "about": "These values are gathered from the members' own records, and the series may have further members that aren't given here. A pair of members is compared in the methods that have both. The methods disagree on it if two put it in opposite orders, each by more than any stated margin, and it's otherwise too close to tell if one is within that margin. Signs are counted likewise. A percentage is null where the mean size is within the margin. Agreement between methods doesn't show that they're right.", "quantities": [{"quantity": "the static energy of sublimation, in kJ/mol", "methods_and_checks": ["Plane-wave PAW DFT in VASP 6.6.1, at 520 eV, without spin–orbit coupling. rev-vdW-DF2 relaxed the crystal, with its cell and in its starting symmetry unless a mode at Γ proved clearly unstable, and the free molecule. r²SCAN-D4, r²SCAN+rVV10 and, in all but the dearest crystals, PBE0-D4 are single points on those structures. The compound is taken to stay this crystal and to evaporate whole: melting, other crystal forms, the loss of a ligand and decomposition weren't calculated, so a value doesn't show that it can be sublimed. In a check against measurements, rev-vdW-DF2 met our marks for enthalpies and temperatures, but missed our mark for changes between like compounds. They're mostly halides, carbonyls, cyclopentadienyls and β-diketonates, with no amide or alkoxide. Some vibrations, single points and gases' shapes were redone after its first scores. On 69 measured crystals the enthalpy's mean error was 13% in rev-vdW-DF2, 13% in r²SCAN-D4, 19% in r²SCAN+rVV10 and 11% in PBE0-D4, with biases of +8%, +3%, +17% and +3%. Part of that is the measurements', as two of one compound differ by 13% on average, in the 39 that have several. In rev-vdW-DF2 the change between 92 like pairs was off by 14 kJ/mol (81% of its mean size), with the right sign in 40 of the 53 changes of 10 kJ/mol or more. On 29, the kelvins at which a measured pressure is reached were off by 8%, 12%, 8% and 12%, in that order of methods, and the pressures by a mean 1.0, 1.6, 1.0 and 1.7 powers of ten. For the 16 metal-organics, hypothetical packings included, log10 of the calculated pressure over the measured one averaged +1.2, +1.9, +0.1 and +2.4, and 9 M(acac)3's entropies of sublimation were 12 to 20% too high, which r²SCAN+rVV10's high enthalpies offset. Hypothetical packings were off by 24% in 25 enthalpies and 15% in 6 temperatures, in rev-vdW-DF2. The worst temperature, ZrBr4's, was off by -44%."], "members": [{"member": "Lu(hmds)(C10H9)2 (hmds is C[Si](C)(C)[N-][Si](C)(C)C; C10H9 is Cc1cc2cccc[c-]2c1) in P2_1/c, hypothetical, packed as its analogue in COD 7003965", "rev-vdW-DF2": 149.1, "r²SCAN-D4": 131.0, "r²SCAN+rVV10": 152.1, "PBE0-D4": 127.8}, {"member": "Lu(hmds)(C5Me5)2 (hmds is C[Si](C)(C)[N-][Si](C)(C)C; C5Me5 is Cc1c(C)c(C)[c-](C)c1C) in P-3, hypothetical, packed as its analogue in COD 4103945", "rev-vdW-DF2": 147.0, "r²SCAN-D4": 126.3, "r²SCAN+rVV10": 151.3, "PBE0-D4": 118.6}], "agreement": {"margin": 2.0, "all methods": {"on_each_member's_sign": {"agree": 2, "disagree": 0}, "on_each_pair's_order": {"agree": 0, "disagree": 0, "too_close_to_tell": 1}}, "r²SCAN-D4 against rev-vdW-DF2": {"on_each_member's_sign": {"agree": 2, "disagree": 0}, "on_each_pair's_order": {"agree": 1, "disagree": 0}, "mean_difference": -19.4, "mean_absolute_difference_as_percent_of_the_mean_size": 13.1, "mean_absolute_difference_in_changes_between_members_as_percent_of_their_mean_size": 123.8}, "r²SCAN+rVV10 against rev-vdW-DF2": {"on_each_member's_sign": {"agree": 2, "disagree": 0}, "on_each_pair's_order": {"agree": 0, "disagree": 0, "too_close_to_tell": 1}, "mean_difference": 3.65, "mean_absolute_difference_as_percent_of_the_mean_size": 2.5, "mean_absolute_difference_in_changes_between_members_as_percent_of_their_mean_size": 61.9}, "PBE0-D4 against rev-vdW-DF2": {"on_each_member's_sign": {"agree": 2, "disagree": 0}, "on_each_pair's_order": {"agree": 1, "disagree": 0}, "mean_difference": -24.9, "mean_absolute_difference_as_percent_of_the_mean_size": 16.8, "mean_absolute_difference_in_changes_between_members_as_percent_of_their_mean_size": 338.1}}}]}